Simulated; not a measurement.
{"formula": "BaHgSn2Br8", "space_group": "P-1", "property": "electric field gradients and quadrupole couplings", "method": {"name": "r²SCAN+rVV10", "program": "dft", "known_error": "These runs use's own PAW data, which differ from the ground state's."}, "notes": ["The gradients are for atoms at rest. Vzz is the tensor's principal value of largest size. A coupling is the size of eQVzz/h, for the isotope's tabulated quadrupole moment Q (Stone, IAEA, INDC(NDS)-0833, 2021). A site's number counts its element's sites in the structure's order.", "Spin–orbit coupling is left out, which can move the gradients at and beside Hg and Sn. In our tests it moved some heavy elements' by next to nothing, and Bi's in Bi₂Se₃ by over half.", "We haven't compared a gradient at Hg with measurement, so the known error doesn't cover it.", "The remaining notes are on the crystal's structure and ground state.", "The gap of a halide in r²SCAN+rVV10 is typically 25 to 35% too narrow, by our tests."], "caution": "Some of these results are doubtful; see the notes after them.", "structure": {"cell": {"a": 6.872, "b": 6.814, "c": 9.207, "alpha": 90.45, "beta": 92.25, "gamma": 90.26}, "sites": [["Ba", "1a", 0, 0, 0], ["Hg", "1b", 0, 0, 0.5], ["Sn", "2i", 0.4856, 0.4898, 0.2629], ["Br", "2i", 0.2028, 0.147, 0.7078], ["Br", "2i", 0.2507, 0.6355, 0.5259], ["Br", "2i", 0.2475, 0.6108, 0.9542], ["Br", "2i", 0.302, 0.1266, 0.2625]], "relaxed_in": "r²SCAN+rVV10", "starting_structure": "a calculated one from the Alexandria database"}, "values": {"sites": {"Ba": {"Vzz_1e21_V_per_m2": 7.03, "asymmetry": 0.57, "isotope": "137Ba", "quadrupole_coupling_size_MHz": 40.1, "highest_NQR_line_MHz": 21.1}, "Hg": {"Vzz_1e21_V_per_m2": -38.6, "asymmetry": 0.33, "Vzz_axis": "towards a neighbouring Br", "isotope": "201Hg", "quadrupole_coupling_size_MHz": 361, "highest_NQR_line_MHz": 184}, "Sn": {"Vzz_1e21_V_per_m2": -6.77, "asymmetry": 0.12}, "Br1": {"Vzz_1e21_V_per_m2": 42.4, "asymmetry": 0.33, "isotope": "79Br", "quadrupole_coupling_size_MHz": 316, "highest_NQR_line_MHz": 161}, "Br2": {"Vzz_1e21_V_per_m2": 21.7, "asymmetry": 0.93, "isotope": "79Br", "quadrupole_coupling_size_MHz": 162, "highest_NQR_line_MHz": 92.0}, "Br3": {"Vzz_1e21_V_per_m2": 14.9, "asymmetry": 0.43, "isotope": "79Br", "quadrupole_coupling_size_MHz": 111, "highest_NQR_line_MHz": 57.3}, "Br4": {"Vzz_1e21_V_per_m2": 20.7, "asymmetry": 0.4, "isotope": "79Br", "quadrupole_coupling_size_MHz": 154, "highest_NQR_line_MHz": 79.1}}}, "ground_state": {"method": "r²SCAN+rVV10", "program": "dft", "energy_above_hull_meV_per_atom": 79, "magnetic_order": "none"}, "notes_on_the_results": {"notes": ["Where the asymmetry is near 1, Vzz's sign and axis say little."]}, "run_times": {"this_property": ["r²SCAN+rVV10 single point with electric field gradients (12 atoms, 96 k-points): 31 s on 4 vCPUs (Intel Xeon)."]}}